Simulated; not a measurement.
{"formula": "C14H7NaO8", "space_group": "P-1", "property": "spin–orbit splittings at the band edges", "method": {"name": "r²SCAN with spin–orbit coupling", "program": "dft", "known_error": "In our tests on 11 semiconductors with no atom heavier than tellurium, r²SCAN's split-off energies were typically 5% under the measured ones (in Carrier and Wei, arXiv:cond-mat/0403409), while its gaps are usually too narrow, and its spin splittings have had only one test against measurement (Sakano et al., arXiv:1205.3005)."}, "notes": ["The bands, and so the gap, were made self-consistent with spin–orbit coupling, with no atom moved.", "The crystal has an inversion, which with time reversal keeps every level twofold, so no band's spins are split.", "Coordinates of k are in the reciprocal axes of the conventional cell.", "The remaining notes are on the crystal's structure and ground state.", "The gap in r²SCAN+rVV10 is typically 20 to 30% too narrow, by our tests."], "caution": "The crystal's structure or ground state is in some doubt; see the notes after the results.", "values": {"r²SCAN_gap_without_the_coupling_eV": 2.09, "r²SCAN_gap_with_the_coupling_eV": 2.09, "valence_top_at": "zone-boundary point k = (−0.5, 0.5, 0.5)", "conduction_bottom_at": "zone-boundary point k = (0.5, 0, −0.5)", "valence_spin_splitting_meV": 0, "valence_spin_splitting_coefficient_α_eV_Å": 0, "conduction_spin_splitting_meV": 0, "conduction_spin_splitting_coefficient_α_eV_Å": 0}, "structure": {"cell": {"a": 7.838, "b": 9.199, "c": 9.199, "alpha": 97.91, "beta": 106.5, "gamma": 111.55}, "sites": [["Na", "2i", 0.2436, 0.0207, 0.0942], ["H", "2i", 0.1028, 0.0754, 0.8061], ["H", "2i", 0.1282, 0.2246, 0.9328], ["H", "2i", 0.1396, 0.6761, 0.1676], ["H", "2i", 0.1647, 0.8883, 0.3841], ["H", "2i", 0.335, 0.2499, 0.6755], ["H", "2i", 0.3668, 0.4597, 0.8961], ["H", "2i", 0.5178, 0.8738, 0.1037], ["C", "2i", 0.2035, 0.4179, 0.1954], ["C", "2i", 0.174, 0.666, 0.2875], ["C", "2i", 0.2067, 0.5346, 0.3207], ["C", "2i", 0.1874, 0.7838, 0.4085], ["C", "2i", 0.2456, 0.5149, 0.4747], ["C", "2i", 0.2714, 0.2604, 0.3801], ["C", "2i", 0.2746, 0.3779, 0.5055], ["C", "2i", 0.2394, 0.7748, 0.5624], ["C", "2i", 0.2627, 0.6365, 0.6001], ["C", "2i", 0.3164, 0.3574, 0.6555], ["C", "2i", 0.3071, 0.6118, 0.7533], ["C", "2i", 0.3334, 0.4752, 0.7784], ["C", "2i", 0.2815, 0.9244, 0.6819], ["C", "2i", 0.3291, 0.7296, 0.8954], ["O", "2i", 0.0603, 0.1073, 0.8912], ["O", "2i", 0.1507, -0.0281, 0.6678], ["O", "2i", 0.1993, 0.7702, 0.9044], ["O", "2i", 0.1854, 0.4284, 0.0626], ["O", "2i", 0.2311, 0.2857, 0.2314], ["O", "2i", 0.3095, 0.1463, 0.3926], ["O", "2i", 0.457, -0.004, 0.7845], ["O", "2i", 0.5012, 0.7809, 1.0075]], "relaxed_in": "r²SCAN+rVV10", "starting_structure": "a measured one from the Crystallography Open Database"}, "ground_state": {"method": "r²SCAN+rVV10", "program": "dft", "energy_above_hull_meV_per_atom": 170, "magnetic_order": "none"}, "notes_on_the_results": {"notes": ["Without the coupling, neither edge is a threefold level that lies clear of the other bands, so no split-off energy is given.", "The remaining notes are on the crystal's structure and ground state.", "The crystal's relaxation moved far from the starting structure.", "Its volume ends 7% smaller than in the measured structure from which it began. The calculation leaves out thermal and zero-point expansion."]}, "run_times": {"this_property": ["r²SCAN single point, 2 runs (60 atoms): 12 s (3×3×3 k-mesh) and 25 s (80 k-points) on 16 vCPUs (AMD EPYC).", "r²SCAN single point with band energies, 3 runs (60 atoms, 3×3×3 k-mesh): from 16 s (bands at 30 k-points) to 27 s (bands at 95 k-points) on 16 vCPUs (AMD EPYC), summing to 66 s.", "r²SCAN+SOC single point with band energies (60 atoms, 3×3×3 k-mesh, with a search for the band edges over many further k-points): 30 s on 16 vCPUs (AMD EPYC).", "Together these used 35 vCPU-minutes."]}}